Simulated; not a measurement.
{"formula": "Ni4IrGa5", "space_group": "P4/mmm", "property": "plasma frequency and Fermi velocity", "method": {"name": "r²SCAN", "program": "The DFT code and BoltzTraP2 26.3.1", "known_error": "In our tests on 28 metals, its plasma frequencies missed the measured ones by 13% in the median and were mostly too high, most of all in the magnets Fe and FeSn, at 1.7 and 2.6 times the measured."}, "notes": ["BoltzTraP2 interpolated the bands from 1056 irreducible k-points. The sums over the Fermi surface are at 300 K, without spin–orbit coupling. The plasma frequency is Drude's, unscreened. All electrons are taken to have one mean free path λ, which isn't calculated. Correlations that make electrons heavier are left out."], "structure": {"cell": {"a": 2.91, "c": 14.559}, "sites": [["Ni", "2g", 0, 0, 0.2079], ["Ni", "2g", 0, 0, 0.403], ["Ir", "1a", 0, 0, 0], ["Ga", "1d", 0.5, 0.5, 0.5], ["Ga", "2h", 0.5, 0.5, 0.1108], ["Ga", "2h", 0.5, 0.5, 0.3056]], "relaxed_in": "r²SCAN", "starting_structure": "a calculated one from the Alexandria database"}, "values": {"plasma_frequency_eV": 5.77, "rms_fermi_velocity_1e5_m_per_s": 6.44, "resistivity_times_mean_free_path_1e-16_ohm_m2": 9.83, "lowest_plasma_frequency_eV": 5.48, "highest_plasma_frequency_eV": 5.91, "resistivity_times_mean_free_path_along_best_axis_1e-16_ohm_m2": 9.29, "resistivity_times_mean_free_path_along_worst_axis_1e-16_ohm_m2": 11.1}, "ground_state": {"method": "r²SCAN", "program": "dft", "energy_above_hull_meV_per_atom": 53, "magnetic_order": "none"}, "notes_on_the_results": {"notes": ["The plasma frequency is 5.91 eV in the ab plane and 5.48 along c, with a root mean square of 5.77. On their own k-mesh, these sums have 0.38 states per eV and atom at the Fermi level.", "The resistivity times λ is 9.29 × 10⁻¹⁶ Ω m² in the ab plane and 11.1 along c, with a harmonic mean of 9.83."]}, "run_times": {"this_property": ["r²SCAN single point with band energies (10 atoms, 392 k-points, bands at 77 k-points): 16 s on 4 vCPUs (AMD EPYC).", "r²SCAN single point with band energies, 6 runs (10 atoms, 392 k-points): from 12 s (bands at 180 k-points) to 31 s (bands at 1,056 k-points) on 16 vCPUs (AMD EPYC), summing to 1.8 min.", "BoltzTraP2, band interpolation and Boltzmann transport, 4 runs (10 atoms, 6 bands): from 9 s (77 irreducible k-points) to 23 s (1,056 irreducible k-points) on 4 vCPUs (AMD EPYC), summing to 54 s.", "Together these used 33 vCPU-minutes."]}}